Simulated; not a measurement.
{"material": "amorphous Sn₅₁Zn₂₂W₂₀Ga₇ oxide", "nominal_atomic_percent": {"Ga": 2.38, "O": 66.04, "Sn": 17.32, "W": 6.79, "Zn": 7.47}, "how_its_cells_were_made": "The learned potential PET-MAD-S 1.6 cooled 6 melts of about 100 atoms (starting temperature 3000 to 3600 K) at 66 to 80 K/ps, with its pressure corrected to DFT's, to 45% of their starting temperature, and then to 300 K in a few ps. VASP, in r²SCAN+rVV10 without spin, then relaxed each glass's atoms and volume at 0 K. Springs kept the hot anions from pairing. So fast a quench leaves more disorder than a real glass has, and the composition may really crystallise or unmix.", "cell": "Number 1 of 6. One cell's values scatter about the glass's.", "atoms_in_the_cell": {"Ga": 2, "O": 65, "Sn": 17, "W": 7, "Zn": 7}, "structure": {"method": "A learned potential's quench, last relaxed in r²SCAN+rVV10 by our DFT code.", "cubic_cell_side_angstrom": 10.696, "positions_angstrom": {"Ga": [[2.87, 9.03, 0.28], [7.03, 3.13, 9.33]], "O": [[5.48, 4.29, 6.29], [8.94, 8.3, 2.56], [9.1, 10.13, 0.97], [6.08, 9.45, 1.74], [4.23, 3.39, 4.08], [3.66, 0.0, 0.29], [0.16, 2.81, 3.92], [3.56, 5.66, 8.22], [9.51, 5.59, 3.73], [5.32, 0.2, 8.94], [4.79, 5.82, 0.25], [8.19, 6.75, 7.61], [5.74, 4.56, 2.42], [1.13, 9.51, 10.5], [9.32, 8.21, 5.25], [6.86, 8.47, 4.54], [2.51, 7.24, 6.73], [7.24, 9.4, 7.2], [4.06, 9.26, 6.99], [9.48, 0.21, 9.05], [5.62, 7.07, 7.49], [8.41, 4.2, 6.71], [4.16, 6.78, 4.0], [3.28, 3.33, 0.38], [3.21, 8.09, 1.8], [6.35, 3.69, 0.22], [7.08, 6.78, 10.38], [10.59, 8.39, 7.94], [6.8, 0.32, 4.27], [0.15, 1.31, 1.72], [8.04, 3.06, 4.14], [7.27, 1.24, 10.16], [10.57, 2.87, 7.12], [2.48, 2.21, 2.59], [6.52, 2.24, 7.7], [1.5, 7.63, 4.3], [6.55, 4.77, 8.55], [2.61, 5.25, 2.37], [8.57, 0.81, 6.55], [10.0, 5.06, 9.42], [0.74, 7.15, 1.95], [2.17, 0.43, 8.01], [8.87, 2.84, 9.37], [5.54, 1.44, 1.86], [1.66, 4.05, 8.74], [0.22, 6.01, 6.9], [8.5, 2.32, 1.66], [1.8, 1.22, 4.86], [0.48, 2.08, 9.99], [1.06, 9.74, 6.19], [4.45, 1.2, 6.2], [3.66, 8.16, 9.49], [6.81, 6.84, 2.25], [2.93, 3.3, 6.46], [8.44, 5.09, 1.19], [1.59, 6.24, 10.33], [3.7, 9.87, 4.24], [0.17, 4.1, 1.44], [4.17, 2.82, 8.7], [6.9, 5.9, 5.14], [1.95, 5.11, 4.93], [9.61, 7.59, 0.02], [7.02, 9.34, 10.03], [1.08, 9.91, 2.82], [9.67, 0.29, 4.12]], "Sn": [[0.53, 10.13, 8.52], [4.35, 3.04, 2.09], [7.34, 0.37, 8.24], [5.71, 0.1, 0.24], [8.15, 6.98, 3.89], [5.5, 9.61, 3.65], [10.62, 8.89, 1.44], [8.14, 9.9, 5.41], [2.87, 10.56, 5.96], [9.32, 3.84, 2.79], [3.14, 5.08, 10.12], [2.03, 5.15, 6.92], [0.47, 7.83, 6.0], [10.54, 5.87, 0.65], [7.74, 8.33, 0.92], [9.28, 1.26, 0.17], [2.21, 3.25, 4.35]], "W": [[6.53, 5.42, 0.86], [3.96, 7.66, 7.79], [0.51, 0.82, 3.44], [10.6, 3.4, 8.79], [4.7, 2.79, 7.01], [2.62, 6.88, 3.07], [7.18, 5.39, 6.95]], "Zn": [[7.19, 1.74, 3.01], [8.95, 2.52, 5.74], [1.46, 2.73, 1.0], [5.25, 5.14, 4.27], [9.92, 6.76, 8.57], [3.54, 0.95, 9.22], [7.01, 8.0, 8.62]]}}, "density": {"method": "The volume that VASP's r²SCAN+rVV10 gave after the learned potential's quench.", "known_error": "It was 4% from the measured density (root mean square) in 45 oxide glasses and dense films.", "g_per_cm3": 6.71}, "thermal_conductivity": {"method": "Calculated by the harmonic theory of Allen and Feldman, in r²SCAN+rVV10 without spin, by our plane-wave PAW DFT code. That relaxed the cell's atoms again at its volume, to 0.003 eV/Å, and found its force constants by perturbation theory, at 500 eV and Γ. They were interpolated to 4×4×4 wavevectors, with the long-ranged forces of the Born charges. A mode's diffusivity sums its couplings to the others by the heat flux, and we gave that sum's delta function a Gaussian's standard deviation of 1.1 meV, which is four spacings of the lower half of the modes. The modes have Bose–Einstein statistics, and the structure is frozen at every temperature. Anharmonicity, the long free paths of sound waves, any electrons' heat and a film's interfaces are left out.", "known_error": "It usually reads low, and it failed its check on films. For about 55 bulk oxide glasses at room temperature, it gave a median 0.8 of the measured value, and 0.65 to 1.1 for eight in ten. About a quarter of those were measured as diffusivities, which we multiplied by our own heat capacities. For 19 oxide and nitride films the median was 0.8 too, but that range was 0.5 to 1.6, and it predicted the changes between one laboratory's films no better than assuming none. In–Zn and In–Ga–Zn oxides read 0.45 to 0.75, and no oxide of Hf or Zr could be checked. Other temperatures are nearly unchecked, and the cold values can be much lower still, as Si₃N₄'s was at 100 K.", "at_300_k_w_per_m_k": 0.736, "along_x_y_and_z_at_300_k_w_per_m_k": [0.712, 0.749, 0.747], "by_temperature_w_per_m_k": {"100 K": 0.402, "150 K": 0.533, "200 K": 0.624, "250 K": 0.69, "300 K": 0.736, "400 K": 0.795, "500 K": 0.828, "600 K": 0.848}}, "dielectric_response": {"method": "Perturbation theory in r²SCAN+rVV10 by our DFT code, on a shifted 2×2×2 mesh, with the ions' part from the harmonic modes at Γ. One soft mode can dominate that part in a cell.", "known_error": "These weren't themselves checked against measurements. In 356 oxide cells both constants were a median 2% above those of a method in VASP, whose static constant erred by about 25% against measured oxides. That one was 1.6 to 1.8 times too high for five of nine films with much La or Zr, and only 0.4 to 0.6 of the four highest measured constants, those of Nb₂O₅, SrTa₂O₆, LaLuO₃ and a bismuth borate.", "electronic_dielectric_constant": 4.37, "static_dielectric_constant": 19.1, "mean_born_charges_e": {"Ga": 3.45, "O": -2.11, "Sn": 4.26, "W": 5.91, "Zn": 2.32}}, "run_times": ["r²SCAN+rVV10 relaxation, perturbation theory with a field and Allen–Feldman sums in our DFT code (98 atoms): 575 s on 16 vCPUs (AMD EPYC)."]}